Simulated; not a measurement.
{"formula": "Li2S", "space_group": "Pnma", "property": "infrared spectrum", "method": {"name": "r²SCAN, from the harmonic vibrations at Γ and the Born charges", "program": "dft", "known_error": "In our tests of r²SCAN on 200 measured infrared and Raman lines of 41 crystals, half of the frequencies were within 1.6% and nine in ten within 7%, soft ones worst, but no intensity was compared with a measurement."}, "notes": ["By symmetry, the optical modes are 6Ag + 3B1g + 6B2g + 3B3g, seen in Raman spectra alone; 5B1u + 2B2u + 5B3u, seen in infrared spectra alone; and 3Au, seen in neither.", "Only a few kinds of bond are examined in naming a mode's motion, so it may also stretch others.", "The lines are at their harmonic, transverse frequencies. Stability away from Γ wasn't calculated. Intensities are areas, averaged over directions and for a mole of the formula as it's written. A relative one has the largest as 100, and is null where symmetry forbids the line. Brackets give the direction of the field that is absorbed. Only the main shares of the kinetic energy are given.", "The remaining notes are on the crystal's structure and ground state.", "A real form can lie above another if it is made at high pressure or temperature. DFT can also misrank two forms, as r²SCAN puts rutile above anatase, and hcp Co above bcc.", "The gap in r²SCAN is typically 20 to 30% too narrow, by our tests."], "structure": {"cell": {"a": 6.292, "b": 3.802, "c": 7.223}, "sites": [["Li", "4c", 0.0205, 0.25, 0.1647], ["Li", "4c", 0.1409, 0.25, 0.5724], ["S", "4c", 0.255, 0.25, 0.8907]], "relaxed_in": "r²SCAN", "starting_structure": "a calculated one from the Materials Project"}, "values": {"infrared_active_lines": 12, "strongest_line_cm-1": 206, "its_intensity_km_per_mol": 333, "total_intensity_km_per_mol": 1311, "highest_polar_longitudinal_frequency_cm-1": 499, "lines": [{"frequency_cm-1": 82, "symmetry": "Au", "relative_intensity": null, "raman_active": false, "kinetic_energy": "S 74%, Li 26%"}, {"frequency_cm-1": 134, "symmetry": "B3u (∥ a)", "relative_intensity": 37, "raman_active": false, "kinetic_energy": "Li 74%, S 26%", "motion": "stretches Li–S"}, {"frequency_cm-1": 135, "symmetry": "Ag", "relative_intensity": null, "raman_active": true, "kinetic_energy": "S 67%, Li 33%"}, {"frequency_cm-1": 140, "symmetry": "B3g", "relative_intensity": null, "raman_active": true, "kinetic_energy": "S 90%"}, {"frequency_cm-1": 153, "symmetry": "B1u (∥ c)", "relative_intensity": 12, "raman_active": false, "kinetic_energy": "S 54%, Li 46%"}, {"frequency_cm-1": 170, "symmetry": "B1g", "relative_intensity": null, "raman_active": true, "kinetic_energy": "S 73%, Li 27%"}, {"frequency_cm-1": 206, "symmetry": "B2u (∥ b)", "relative_intensity": 100, "raman_active": false, "kinetic_energy": "Li 81%, S 19%", "motion": "stretches Li–S"}, {"frequency_cm-1": 207, "symmetry": "Au", "relative_intensity": null, "raman_active": false, "kinetic_energy": "Li 85%, S 15%", "motion": "stretches Li–S"}, {"frequency_cm-1": 209, "symmetry": "Ag", "relative_intensity": null, "raman_active": true, "kinetic_energy": "S 51%, Li 49%"}, {"frequency_cm-1": 219, "symmetry": "Ag", "relative_intensity": null, "raman_active": true, "kinetic_energy": "S 65%, Li 35%"}, {"frequency_cm-1": 223, "symmetry": "B1g", "relative_intensity": null, "raman_active": true, "kinetic_energy": "Li 77%, S 23%"}, {"frequency_cm-1": 238, "symmetry": "B2g", "relative_intensity": null, "raman_active": true, "kinetic_energy": "S 87%"}, {"frequency_cm-1": 241, "symmetry": "B1u (∥ c)", "relative_intensity": 44, "raman_active": false, "kinetic_energy": "Li 54%, S 46%"}, {"frequency_cm-1": 244, "symmetry": "B3g", "relative_intensity": null, "raman_active": true, "kinetic_energy": "Li 95%", "motion": "stretches Li–S"}, {"frequency_cm-1": 252, "symmetry": "B2g", "relative_intensity": null, "raman_active": true, "kinetic_energy": "Li 87%"}, {"frequency_cm-1": 258, "symmetry": "B3u (∥ a)", "relative_intensity": 28, "raman_active": false, "kinetic_energy": "S 63%, Li 37%"}, {"frequency_cm-1": 262, "symmetry": "B2g", "relative_intensity": null, "raman_active": true, "kinetic_energy": "S 90%"}, {"frequency_cm-1": 301, "symmetry": "Ag", "relative_intensity": null, "raman_active": true, "kinetic_energy": "Li 97%"}, {"frequency_cm-1": 309, "symmetry": "B3u (∥ a)", "relative_intensity": 46, "raman_active": false, "kinetic_energy": "Li 76%, S 24%"}, {"frequency_cm-1": 320, "symmetry": "B1u (∥ c)", "relative_intensity": 44, "raman_active": false, "kinetic_energy": "Li 79%, S 21%", "motion": "stretches Li–S"}, {"frequency_cm-1": 349, "symmetry": "B3u (∥ a)", "relative_intensity": 21, "raman_active": false, "kinetic_energy": "Li 89%"}, {"frequency_cm-1": 363, "symmetry": "B2g", "relative_intensity": null, "raman_active": true, "kinetic_energy": "Li 96%"}, {"frequency_cm-1": 367, "symmetry": "B2g", "relative_intensity": null, "raman_active": true, "kinetic_energy": "Li 97%"}, {"frequency_cm-1": 379, "symmetry": "Au", "relative_intensity": null, "raman_active": false, "kinetic_energy": "Li 89%"}, {"frequency_cm-1": 393, "symmetry": "B2u (∥ b)", "relative_intensity": 33, "raman_active": false, "kinetic_energy": "Li 89%"}, {"frequency_cm-1": 401, "symmetry": "Ag", "relative_intensity": null, "raman_active": true, "kinetic_energy": "Li 97%"}, {"frequency_cm-1": 410, "symmetry": "Ag", "relative_intensity": null, "raman_active": true, "kinetic_energy": "Li 90%", "motion": "stretches Li–S"}, {"frequency_cm-1": 417, "symmetry": "B1g", "relative_intensity": null, "raman_active": true, "kinetic_energy": "Li 96%"}, {"frequency_cm-1": 419, "symmetry": "B3g", "relative_intensity": null, "raman_active": true, "kinetic_energy": "Li 95%"}, {"frequency_cm-1": 428, "symmetry": "B1u (∥ c)", "relative_intensity": 23, "raman_active": false, "kinetic_energy": "Li 92%", "motion": "stretches Li–S"}, {"frequency_cm-1": 458, "symmetry": "B1u (∥ c)", "relative_intensity": 4, "raman_active": false, "kinetic_energy": "Li 99%"}, {"frequency_cm-1": 468, "symmetry": "B3u (∥ a)", "relative_intensity": 0, "raman_active": false, "kinetic_energy": "Li 95%"}, {"frequency_cm-1": 469, "symmetry": "B2g", "relative_intensity": null, "raman_active": true, "kinetic_energy": "Li 98%"}]}, "ground_state": {"method": "r²SCAN", "program": "dft", "energy_above_hull_meV_per_atom": 60, "magnetic_order": "none"}, "notes_on_the_results": {"notes": ["The Born charges, as means over directions and each element's atoms, are 1.04 for Li and −2.07 for S.", "The remaining notes are on the crystal's structure and ground state.", "The crystal lies 60 meV per atom above another structure of this formula, a measured one (COD 1539542) in space group Fm-3m."]}, "run_times": {"this_property": ["r²SCAN DFPT Γ-point phonons, permittivity and Born charges with their ground state (12 atoms, 54 k-points, further k-points of its own for the field's response): 16 s on 16 vCPUs (Intel Xeon)."]}}